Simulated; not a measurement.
{"formula": "Mg2Tl", "space_group": "P-62m", "property": "plasma frequency and Fermi velocity", "method": {"name": "r²SCAN", "program": "The DFT code and BoltzTraP2 26.3.1", "known_error": "In our tests on 28 metals, its plasma frequencies missed the measured ones by 13% in the median and were mostly too high, most of all in the magnets Fe and FeSn, at 1.7 and 2.6 times the measured."}, "notes": ["BoltzTraP2 interpolated the bands from 247 irreducible k-points. The sums over the Fermi surface are at 300 K, without spin–orbit coupling. The plasma frequency is Drude's, unscreened. All electrons are taken to have one mean free path λ, which isn't calculated. Correlations that make electrons heavier are left out."], "structure": {"cell": {"a": 8.116, "c": 3.633}, "sites": [["Mg", "3f", 0.3762, 0, 0], ["Mg", "3g", 0.7171, 0, 0.5], ["Tl", "1a", 0, 0, 0], ["Tl", "2d", "1/3", "2/3", 0.5]], "relaxed_in": "r²SCAN", "starting_structure": "a calculated one from the Materials Project"}, "values": {"plasma_frequency_eV": 5.21, "rms_fermi_velocity_1e5_m_per_s": 8.42, "resistivity_times_mean_free_path_1e-16_ohm_m2": 16.6, "lowest_plasma_frequency_eV": 4.19, "highest_plasma_frequency_eV": 6.81, "resistivity_times_mean_free_path_along_best_axis_1e-16_ohm_m2": 11.1, "resistivity_times_mean_free_path_along_worst_axis_1e-16_ohm_m2": 21.9}, "ground_state": {"method": "r²SCAN", "program": "dft", "energy_above_hull_meV_per_atom": 0, "magnetic_order": "none"}, "notes_on_the_results": {"notes": ["The plasma frequency is 4.19 eV in the ab plane and 6.81 along c, with a root mean square of 5.21. On their own k-mesh, these sums have 0.34 states per eV and atom at the Fermi level.", "The resistivity times λ is 21.9 × 10⁻¹⁶ Ω m² in the ab plane and 11.1 along c, with a harmonic mean of 16.6."]}, "run_times": {"this_property": ["r²SCAN single point with band energies, 2 runs (9 atoms, 275 k-points): 32 s (bands at 49 k-points) and 45 s (bands at 100 k-points) on 4 vCPUs (Intel Xeon).", "r²SCAN single point with band energies, 3 runs (9 atoms, 275 k-points): from 14 s (bands at 247 k-points) to 17 s (bands at 320 k-points) on 16 vCPUs (AMD EPYC), summing to 47 s.", "BoltzTraP2, band interpolation and Boltzmann transport, 3 runs (9 atoms, 7 bands): from 13 s (49 irreducible k-points) to 19 s (247 irreducible k-points) on 4 vCPUs (Intel Xeon), summing to 48 s.", "Together these used 21 vCPU-minutes."]}}